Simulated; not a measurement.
{"material": "amorphous Si₆₂Al₂₀B₁₂P₆ oxide", "nominal_atomic_percent": {"Al": 6.97, "B": 4.18, "O": 65.16, "P": 2.09, "Si": 21.6}, "how_its_cells_were_made": "The learned potential PET-MAD-S 1.6 cooled 6 melts of about 101 atoms (starting temperature 4300 to 4500 K) at 120 K/ps, with its pressure corrected to DFT's, to 45% of their starting temperature, and then to 300 K in a few ps. VASP, in r²SCAN+rVV10 without spin, then relaxed each glass's atoms and volume at 0 K. Springs kept the hot anions from pairing. So fast a quench leaves more disorder than a real glass has, and the composition may really crystallise or unmix.", "cell": "Number 6 of 6. One cell's values scatter about the glass's.", "atoms_in_the_cell": {"Al": 6, "B": 4, "O": 64, "P": 2, "Si": 22}, "structure": {"method": "A learned potential's quench, last relaxed in r²SCAN+rVV10 by our DFT code.", "cubic_cell_side_angstrom": 11.034, "positions_angstrom": {"Al": [[8.08, 2.32, 7.1], [8.86, 9.95, 2.81], [6.35, 10.6, 7.76], [2.01, 0.83, 8.1], [5.41, 3.56, 0.65], [5.83, 4.95, 7.28]], "B": [[0.92, 10.03, 9.8], [8.57, 7.2, 4.61], [8.25, 3.03, 3.66], [3.83, 8.23, 9.8]], "O": [[0.49, 0.44, 1.53], [3.09, 7.16, 9.38], [8.49, 9.03, 1.4], [0.97, 8.82, 10.45], [4.7, 10.15, 2.13], [3.89, 2.97, 10.75], [9.63, 2.69, 6.46], [4.83, 8.62, 8.98], [3.31, 0.43, 0.45], [2.79, 8.58, 6.5], [9.96, 2.15, 0.4], [5.9, 0.28, 4.2], [2.51, 0.31, 6.34], [3.46, 1.92, 4.32], [9.01, 0.53, 2.32], [0.87, 3.92, 7.22], [3.58, 4.45, 3.59], [10.88, 9.73, 5.89], [10.94, 10.93, 10.13], [6.46, 2.85, 10.5], [4.84, 10.39, 6.94], [9.88, 7.67, 4.77], [3.16, 2.06, 8.42], [1.24, 8.19, 4.4], [6.17, 6.55, 7.76], [0.73, 6.23, 8.44], [8.14, 2.1, 8.85], [6.21, 0.62, 9.22], [8.24, 10.27, 4.43], [6.71, 7.36, 10.17], [1.18, 6.25, 10.92], [3.5, 6.85, 4.62], [4.82, 4.86, 5.89], [8.7, 4.16, 4.3], [9.72, 7.55, 10.38], [3.67, 10.02, 4.57], [2.15, 9.55, 1.97], [2.61, 4.6, 9.3], [5.11, 2.83, 2.21], [7.82, 2.01, 4.48], [7.46, 4.06, 6.75], [10.68, 9.59, 3.28], [5.77, 5.99, 3.72], [7.75, 0.99, 0.14], [5.73, 8.66, 4.04], [7.92, 7.6, 3.5], [1.42, 2.02, 10.69], [1.41, 6.23, 6.02], [5.93, 7.56, 1.66], [0.99, 2.23, 5.35], [2.58, 2.56, 1.96], [3.68, 8.83, 11.03], [8.09, 6.35, 1.05], [5.68, 5.23, 0.48], [5.06, 3.94, 8.47], [7.12, 9.09, 8.06], [9.95, 5.37, 6.54], [0.43, 1.42, 7.82], [10.62, 7.5, 1.54], [7.99, 6.32, 5.45], [1.49, 0.2, 3.9], [1.93, 10.38, 8.98], [7.27, 0.74, 6.55], [8.21, 2.95, 2.27]], "P": [[10.9, 8.83, 4.75], [7.12, 1.63, 9.9]], "Si": [[8.7, 1.69, 1.33], [1.95, 6.04, 9.51], [3.47, 9.97, 1.09], [0.45, 5.45, 7.05], [0.17, 2.54, 6.74], [0.99, 10.45, 2.62], [7.36, 0.5, 4.86], [0.13, 1.13, 0.11], [2.14, 1.21, 4.94], [9.09, 7.63, 0.88], [4.42, 5.5, 4.5], [6.56, 6.56, 0.52], [5.02, 10.05, 3.69], [3.69, 3.41, 9.07], [3.74, 2.94, 3.06], [6.3, 7.41, 3.21], [6.27, 7.86, 8.68], [2.28, 7.44, 5.45], [2.8, 1.96, 0.49], [8.61, 4.85, 5.79], [0.2, 7.53, 0.01], [3.53, 9.99, 6.18]]}}, "density": {"method": "The volume that VASP's r²SCAN+rVV10 gave after the learned potential's quench.", "known_error": "It was 4% from the measured density (root mean square) in 45 oxide glasses and dense films.", "g_per_cm3": 2.36}, "thermal_conductivity": {"method": "Calculated by the harmonic theory of Allen and Feldman, in r²SCAN+rVV10 without spin, by our plane-wave PAW DFT code. That relaxed the cell's atoms again at its volume, to 0.003 eV/Å, and found its force constants by perturbation theory, at 500 eV and Γ. They were interpolated to 4×4×4 wavevectors, with the long-ranged forces of the Born charges. A mode's diffusivity sums its couplings to the others by the heat flux, and we gave that sum's delta function a Gaussian's standard deviation of 1.6 meV, which is four spacings of the lower half of the modes. The modes have Bose–Einstein statistics, and the structure is frozen at every temperature. Anharmonicity, the long free paths of sound waves, any electrons' heat and a film's interfaces are left out.", "known_error": "It usually reads low, and it failed its check on films. For about 55 bulk oxide glasses at room temperature, it gave a median 0.8 of the measured value, and 0.65 to 1.1 for eight in ten. About a quarter of those were measured as diffusivities, which we multiplied by our own heat capacities. For 19 oxide and nitride films the median was 0.8 too, but that range was 0.5 to 1.6, and it predicted the changes between one laboratory's films no better than assuming none. In–Zn and In–Ga–Zn oxides read 0.45 to 0.75, and no oxide of Hf or Zr could be checked. Other temperatures are nearly unchecked, and the cold values can be much lower still, as Si₃N₄'s was at 100 K.", "at_300_k_w_per_m_k": 0.907, "along_x_y_and_z_at_300_k_w_per_m_k": [0.831, 0.963, 0.928], "by_temperature_w_per_m_k": {"100 K": 0.434, "150 K": 0.616, "200 K": 0.745, "250 K": 0.838, "300 K": 0.907, "400 K": 1.0, "500 K": 1.06, "600 K": 1.1}}, "dielectric_response": {"method": "Perturbation theory in r²SCAN+rVV10 by our DFT code, on a shifted 2×2×2 mesh, with the ions' part from the harmonic modes at Γ. One soft mode can dominate that part in a cell.", "known_error": "These weren't themselves checked against measurements. In 356 oxide cells both constants were a median 2% above those of a method in VASP, whose static constant erred by about 25% against measured oxides. That one was 1.6 to 1.8 times too high for five of nine films with much La or Zr, and only 0.4 to 0.6 of the four highest measured constants, those of Nb₂O₅, SrTa₂O₆, LaLuO₃ and a bismuth borate.", "electronic_dielectric_constant": 2.27, "static_dielectric_constant": 4.56, "mean_born_charges_e": {"Al": 2.78, "B": 2.32, "O": -1.62, "P": 3.47, "Si": 3.22}}, "run_times": ["r²SCAN+rVV10 relaxation, perturbation theory with a field and Allen–Feldman sums in our DFT code (98 atoms): 383 s on 16 vCPUs (AMD EPYC)."]}